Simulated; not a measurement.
{"formula": "Y3BiS6", "space_group": "R-3", "property": "lattice thermal conductivity", "of": {"temperature_K": 300}, "method": {"name": "the phonons' Boltzmann equation with three-phonon, four-phonon and isotope scattering, and wave-like tunnelling between branches, on forces from r²SCAN+rVV10", "program": "The DFT code, phono3py 4.13 and FourPhonon 1.3, with our own scripts for the force constants", "known_error": "In our test of r²SCAN near 300 K on 44 crystals that are bonded in three dimensions, it lay typically 13% above single crystals' measured values and 50% above polycrystals', and one in ten was off by a factor of 2."}, "notes": ["The crystal is taken as perfectly ordered, and any mixing of its elements on one kind of site, as in a solid solution, would usually lower the conductivity, and greatly if their masses differ widely.", "The conductivity is a mean over directions, for the perfect lattice as it is at 0 K, whether or not that survives to this temperature.", "The force constants were fitted to the forces in 70 randomly displaced supercells, with Born charges found by perturbation theory with r²SCAN.", "The strongest bonds set the cubic forces' share, which says little of a loosely held atom.", "The carriers' medians are weighted by the heat that each mode carries, and that of the free path needn't be the product of the other two. These medians follow whichever modes still carry the heat, so more scattering can raise them.", "Branches are counted from the lowest at each wavevector.", "The phonons' mesh has 375 wavevectors, and a listed mode's share of the heat is that of all its equivalent wavevectors together. The modes nearest Γ also stand for the longer waves that the mesh misses, so their shares, and those of the lowest frequencies, depend on the mesh.", "Tunnelling between branches is in the conductivity, and is left out of the shares of the heat and of the medians.", "An element's sites are numbered in the order in which the structure lists them.", "Wavevectors q are in the reciprocal axes of the conventional cell.", "The vibrations are calculated without spin–orbit coupling, which can shift them with such heavy atoms.", "The remaining notes are on the crystal's structure and ground state.", "Without spin–orbit coupling, the gap in r²SCAN+rVV10 of a compound of Pb, Bi or Po can be far wider than the real one, as it is in PbTe and Bi₂Te₃.", "With spin–orbit coupling a gap in r²SCAN+rVV10 is usually too narrow, so it needn't be nearer the real one than the gap without."], "values": {"conductivity_W_per_m_K": 3.1, "conductivity_by_axis_W_per_m_K": {"a": 3.1, "b": 3.1, "c": 3.2}, "isotopically_pure_conductivity_W_per_m_K": 3.2, "conductivity_in_100_nm_grains_W_per_m_K": 1.8, "conductivity_by_axis_within_one_100_nm_grain_W_per_m_K": {"a": 1.8, "b": 1.8, "c": 1.8}, "frequency_below_which_heat_is_carried_in_100_nm_grains_cm-1": {"50%": 43, "90%": 139}, "percent_of_heat_by_the_lowest_three_branches_in_100_nm_grains": 56, "lattice_thermal_diffusivity_mm2_per_s": 2.1, "isochoric_heat_capacity_MJ_per_m3_K": 1.47, "heat_carriers": {"median_free_path_nm": 95, "median_speed_km_per_s": 2.1, "median_lifetime_ps": 32, "percent_of_heat_capacity_that_carries_half_the_heat": 0.39}, "frequency_below_which_heat_is_carried_cm-1": {"50%": 32, "90%": 110}, "percent_of_heat_by_frequency_cm-1": {"0 to 20": 24, "20 to 40": 46, "40 to 60": 10, "60 to 80": 4, "80 to 100": 4, "100 to 120": 5, "120 to 140": 2, "140 to 160": 2, "over 160": 4}, "percent_of_heat_by_branch": {"1": 22, "2": 33, "3": 20, "4": 2, "5": 3, "6": 3, "7 to 60": 18}, "modes_that_carry_the_most_heat": [{"branch": 2, "at": "q = (1/5, 0, 0)", "equivalent_wavevectors": 6, "frequency_cm-1": 17, "speed_km_per_s": 2.5, "lifetime_ps": 130, "percent_of_heat": 7.3}, {"branch": 3, "at": "q = (1/5, 0, 0)", "equivalent_wavevectors": 6, "frequency_cm-1": 32, "speed_km_per_s": 4.5, "lifetime_ps": 40, "percent_of_heat": 7.0}, {"branch": 3, "at": "q = (0, 1/5, 1/5)", "equivalent_wavevectors": 6, "frequency_cm-1": 40, "speed_km_per_s": 4.4, "lifetime_ps": 32, "percent_of_heat": 4.3}, {"branch": 3, "at": "q = (1/5, 0, 1/5)", "equivalent_wavevectors": 6, "frequency_cm-1": 39, "speed_km_per_s": 4.4, "lifetime_ps": 29, "percent_of_heat": 4.0}, {"branch": 1, "at": "q = (1/5, 0, 0)", "equivalent_wavevectors": 6, "frequency_cm-1": 14, "speed_km_per_s": 2.1, "lifetime_ps": 88, "percent_of_heat": 3.5}, {"branch": 2, "at": "q = (1/5, 0, 1/5)", "equivalent_wavevectors": 6, "frequency_cm-1": 20, "speed_km_per_s": 2.4, "lifetime_ps": 80, "percent_of_heat": 3.3}, {"branch": 1, "at": "q = (0, 0, 1/5)", "equivalent_wavevectors": 2, "frequency_cm-1": 11, "speed_km_per_s": 2.2, "lifetime_ps": 330, "percent_of_heat": 3.3}, {"branch": 2, "at": "q = (0, 0, 1/5)", "equivalent_wavevectors": 2, "frequency_cm-1": 11, "speed_km_per_s": 2.2, "lifetime_ps": 330, "percent_of_heat": 3.3}], "heat_capacity_weighted_anharmonic_linewidth_percent_of_frequency": 1.8, "cubic_forces_at_classical_thermal_displacements_percent_of_harmonic": 18, "four_phonon_percent_of_heat_carrying_phonons_scattering": 5, "tunnelling_percent_of_conductivity": 9}, "structure": {"cell": {"a": 11.461, "c": 13.767}, "sites": [["Y", "18f", 0.0485, 0.2691, 0.2053], ["Bi", "3a", 0, 0, 0], ["Bi", "3b", 0, 0, 0.5], ["S", "18f", 0.0175, 0.2175, 0.3984], ["S", "18f", 0.0308, 0.1927, 0.8688]], "relaxed_in": "r²SCAN+rVV10", "starting_structure": "a calculated one from the Alexandria database"}, "ground_state": {"method": "r²SCAN+rVV10", "program": "dft", "energy_above_hull_meV_per_atom": 66, "magnetic_order": "none"}, "notes_on_the_results": {"notes": ["The conductivity would be 5% higher without four-phonon scattering, and unchanged in the relaxation-time approximation.", "Our own correction for the longest sound waves, which phono3py's mesh samples poorly, gives 16% of the conductivity.", "The grains' walls are taken to scatter every phonon. The conductivity in grains includes 0.28 W/(m K) of tunnelling, which was calculated again with the walls' scattering added to the modes' widths. The values by axis within one grain include tunnelling.", "Tunnelling isn't calculated again for the mean values without four-phonon scattering and with one isotope of each element, but is held at 0.29 W/(m K).", "By the fitted force constants, the lowest optical mode at Γ is 50 cm⁻¹, with 48% of its kinetic energy on Bi (37% on Bi1 and 11% on Bi2), 27% on S (18% on S2) and 25% on Y; and the lowest mode of the waves that double the cell, at q = (1/2, 0, 1/2), is 39 cm⁻¹, with 47% of its kinetic energy on Bi (47% on Bi1), 27% on Y and 26% on S (20% on S2). Under 40 cm⁻¹ the fit can be off by tens of cm⁻¹, and can hide a weak instability. A mode can be low because its atoms are heavy, so these shares needn't show which atom is held most loosely.", "A separate calculation of its harmonic spectrum, by frozen waves, found no imaginary mode at its own wavevectors.", "The remaining notes are on the crystal's structure and ground state.", "Another structure of this formula, one from Alexandria in space group P2_1/m, lies 45 meV per atom below the crystal."]}, "run_times": {"this_property": ["Drawing of randomly displaced supercells: 2 s on 4 vCPUs (Intel Xeon).", "r²SCAN+rVV10 single point, 74 runs: from 8 s (60 atoms, 4 k-points) to 53 s (100 atoms, 4 k-points) on 16 vCPUs, summing to 28 min.", "r²SCAN DFPT permittivity and Born charges with their ground state (20 atoms, 32 k-points, further k-points of its own for the field's response): 14 s on 16 vCPUs (AMD EPYC).", "phono3py and FourPhonon, phonon Boltzmann transport with three-phonon scattering and randomly sampled four-phonon processes, after a fit of force constants to given forces (20 atoms, 375 three-phonon q-points): 4.3 min on 16 vCPUs (Intel Xeon).", "Together these used 8.6 vCPU-hours."]}}